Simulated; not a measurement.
{"formula": "C4H6EuN3O7", "space_group": "P3_221", "property": "Mössbauer parameters", "of": {"nucleus": "151Eu"}, "method": {"name": "r²SCAN+rVV10", "program": "dft", "known_error": "In our tests its isomer shifts missed 26 measured ones by 1.3 mm/s on average, of a range of 14."}, "notes": ["The parameters are for atoms at rest. Velocities are for the γ ray of 21.54 keV. The coupling is eQVzz, for the ground level's tabulated quadrupole moment Q of +903 mb (Stone, IAEA, INDC(NDS)-0833, 2021).", "The isomer shift is against EuF₃, from the density at the nucleus by a straight line that is fitted to the measured shifts of 26 sites. It spreads the shifts of Eu(II) about half as widely again as they are measured. For Eu(III) it has held only in oxides and a fluoride. Beside Cl and Br, r²SCAN left that ion partly divalent, and its shift 4 mm/s too low. We haven't compared this nucleus's calculated couplings with measured ones.", "Spin–orbit coupling is left out, which can move the gradients at and beside Eu. In our tests it moved some heavy elements' by next to nothing, and Bi's in Bi₂Se₃ by over half.", "The gradients are those of the magnetic state, whose order, uneven filling of the orbitals or slight distortion can give a site a gradient or an asymmetry that the structure's symmetry forbids.", "The line was fitted to shifts from −13.6 to +0.8 mm/s, so one outside that range may be further off.", "The remaining notes are on the crystal's structure and ground state.", "r²SCAN puts Eu's filled 4f levels too high, which narrows the gap of a compound of divalent Eu or closes it, and its volume can be 5% too small. It also binds trivalent Eu too weakly, by about 0.6 eV for each Eu atom beyond its usual error, in our test against measurement.", "Beside the open 4f shell of trivalent Ce, Eu or Yb, the gap in r²SCAN+rVV10 usually opens at the 4f levels, and was 4 to 8 times too narrow in our tests on five oxides.", "r²SCAN+rVV10 can choose the wrong magnetic order, or give one to a crystal that really has none."], "caution": "The crystal's structure or ground state is in some doubt; see the notes after the results.", "values": {"sites": {"Eu": {"isomer_shift_mm_per_s": 1.0, "quadrupole_coupling_mm_per_s": null}}}, "structure": {"cell": {"a": 8.711, "c": 9.732}, "sites": [["Eu", "3a", 0.2253, 0, "2/3"], ["C", "6c", 0.0412, 0.7121, 0.3972], ["C", "6c", 0.098, 0.6219, 0.4952], ["O", "3b", 0.7553, 0, "1/6"], ["O", "6c", 0.0621, 0.465, 0.4768], ["O", "6c", 0.1823, 0.7122, 0.5992], ["O", "6c", 0.3387, 0.5209, 0.6656], ["N", "3a", 0.9263, 0, "2/3"], ["N", "6c", 0.0647, 0.8716, 0.433], ["H", "6c", 0.073, 0.721, 0.8909], ["H", "6c", 0.2893, 0.5986, 0.6489], ["H", "6c", 0.1322, 0.5368, 0.0181]], "relaxed_in": "r²SCAN+rVV10", "starting_structure": "a measured one from the Crystallography Open Database"}, "ground_state": {"method": "r²SCAN+rVV10", "program": "dft", "energy_above_hull_meV_per_atom": 148, "magnetic_order": "ferrimagnetic", "kind_of_order_is_decided_in_this_method": false}, "notes_on_the_results": {"notes": ["At Eu the calculation gives a quadrupole coupling eQVzz of +8.86 to +13.01 mm/s, from Vzz = +7.0 to +10.4 and η = 0.56 to 0.61, with Vzz in 10²¹ V/m².", "No quadrupole coupling is given as a value, since the f shell isn't half full, and this calculation can't be relied on for which of its orbitals are filled.", "No hyperfine field is given, since in our tests at Eu and Gd its contact part was 3 to 8 times the whole measured field.", "The remaining notes are on the crystal's structure and ground state.", "The crystal's relaxation moved far from the starting structure.", "Its Eu has a moment of about 6 μB, which marks it as trivalent, or nearly so. The real trivalent ion has no moment in its ground state, since its orbital moment, which is left out here, cancels its spin. r²SCAN+rVV10 also puts its one empty majority-spin 4f level at or just above the Fermi level, which closes any real gap or makes it far too narrow.", "The magnetic order is undecided, since the lowest states are too close to rank with confidence.", "Relaxing the crystal in its magnetic order failed or led to another order, so its structure is not its own minimum."]}, "run_times": {"this_property": ["r²SCAN+rVV10 single point with electric field gradients, with its SCF unconverged (63 atoms, 100 k-points, spin-polarised): 14 min on 16 vCPUs (AMD EPYC).", "r²SCAN+rVV10 single point with electric field gradients (63 atoms, 100 k-points, spin-polarised): 12 min on 32 vCPUs (AMD EPYC).", "Together these used 10 vCPU-hours."]}}